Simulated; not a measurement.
{"formula": "La2Ni6B", "space_group": "R-3m", "property": "optical response and colour of a metal", "method": {"name": "r²SCAN", "program": "dft", "known_error": "In our tests on 21 metals, its reflectance near 633 nm missed the measured one by 4 percentage points in the median, but by 19 to 28 in copper, TiN and AuAl₂, and in an earlier test by 38 in VN."}, "notes": ["The spectrum is that of independent particles, without local fields or spin–orbit coupling. The free electrons' damping isn't calculated, but taken as 0.1 eV. The transitions between bands are smeared by 0.1 eV, and their lifetimes, which would smooth peaks and dips, are left out.", "A reflectance is a flat surface's at normal incidence, and the colour is that of its mirror reflection in daylight. They and ε are means over polarisations. The film is free-standing and has that mean ε, and the sunlight is AM1.5G. The sphere is far smaller than the wavelength, and a value for a range is a mean over photon energy.", "r²SCAN misplaces the f levels of La, so the transitions from or to them are unreliable.", "The lowest plasmon is taken as the first energy at which ε₁ rises through zero with an ε₂ under 2, or under 5 if that zero is sharp. The strongest peak of energy loss can lie far higher. Over 8 eV ε₁ often grazes zero, so the plasmon can be many eV wide, and another zero could have counted. Its energy hasn't been tested against measurement."], "values": {"unscreened_plasma_energy_of_free_electrons_eV": 2.84, "least_unscreened_plasma_energy_over_polarisations_eV": 2.77, "polarisation_of_plasmon_and_onset": "none, as they are those of the mean ε", "lowest_plasmon_eV": 13.46, "interband_onset_eV": null, "reflectance_percent": {"450 nm": 52, "550 nm": 53, "633 nm": 54, "650 nm": 53}, "permittivity_at_633_nm": {"ε1": 9.3, "ε2": 25}, "interband_ε2": {"0.5 eV": 50, "0.75 eV": 34, "1 eV": 35, "1.25 eV": 30, "1.5 eV": 26, "2 eV": 26, "3 eV": 19, "5 eV": 8.5}, "colour_CIELAB": {"L*": 78, "a*": 2, "b*": 1, "C*": 2}, "sunlight_absorbed_by_an_opaque_piece_percent": 45, "daylight_through_a_10_nm_film_percent": 19, "width_of_hyperbolic_range_eV": 0.0, "absorption_of_a_small_sphere_in_water_um2_per_um3": {"400 to 700 nm": 11, "700 to 1350 nm": 3.9}, "mean_interband_ε2_from_800_to_2500_nm": 34}, "structure": {"cell": {"a": 5.461, "c": 14.768}, "sites": [["La", "6c", 0, 0, 0.2593], ["Ni", "18h", 0.1657, 0.8343, 0.5725], ["B", "3a", 0, 0, 0]], "relaxed_in": "r²SCAN", "starting_structure": "a calculated one from the Alexandria database"}, "ground_state": {"method": "r²SCAN", "program": "dft", "energy_above_hull_meV_per_atom": 172, "magnetic_order": "none"}, "notes_on_the_results": {"notes": ["The free electrons' plasma energy is 2.84 eV (2.9 across c and 2.8 along c). The mean ε₁ first rises through zero at 0.34 eV, but with an ε₂ of 56 that is too damped to count as a plasmon. The lowest zero that is sharp, or has little loss, is the plasmon at 13.46 eV.", "Up to 8 eV, the mean ε₂ of the transitions between bands has a local peak of 51 at 0.5 eV. It is already over 1 at 0.3 eV, the lowest energy that is looked at, so no onset is given. A clear window, in which it stays under 1 just above the plasmon, is looked for only where the plasmon lies under 5 eV.", "At 633 nm, depending on the polarisation, it reflects 55% across c and 52% along c, a contrast of 2 points by the unrounded values.", "The absorption of a small sphere of it in water has no strong, clear peak between 0.5 and 5 eV, but rises to 62 μm² per μm³ by 5 eV. The sphere's plasmon needs ε₁ near −3.5 and a small ε₂.", "From 1.20 eV to 1.94 eV, ε₁ is negative for one polarisation and positive for another, and that is the widest of several such stretches. But to count as hyperbolic it has to be larger in size than ε₂ in both, and no such range is 0.05 eV wide. Within that stretch it comes nearest at 1.68 eV, where ε is 16 + 22i across c and −11 + 24i along c."]}, "run_times": {"this_property": ["r²SCAN single point with independent-particle optics (9 atoms, 448 k-points, 161 bands, k·p interpolation between the k-points): 1.7 min on 4 vCPUs (AMD EPYC)."]}}